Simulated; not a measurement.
{"formula": "Pd5AlGe", "space_group": "P4/mmm", "property": "electric field gradients and quadrupole couplings", "method": {"name": "r²SCAN", "program": "our DFT code", "known_error": "In our tests on 74 crystals, 83 quadrupole couplings of various elements lay typically 10% from the measured ones, and within 25% four times in five, though small ones can be far off."}, "notes": ["The gradients are for atoms at rest. Vzz is the tensor's principal value of largest size. A coupling is the size of eQVzz/h, for the isotope's tabulated quadrupole moment Q (Stone, IAEA, INDC(NDS)-0833, 2021). A site's number counts its element's sites in the structure's order."], "caution": "Some of these results are doubtful; see the notes after them.", "values": {"sites": {"Pd1": {"Vzz_1e21_V_per_m2": -6.02, "asymmetry": 0.0, "isotope": "105Pd", "quadrupole_coupling_size_MHz": 96.1, "highest_NQR_line_MHz": 28.8}, "Pd2": {"Vzz_1e21_V_per_m2": -3.38, "asymmetry": 0.7, "isotope": "105Pd", "quadrupole_coupling_size_MHz": 54.0, "highest_NQR_line_MHz": 15.0}, "Al": {"Vzz_1e21_V_per_m2": -0.5, "asymmetry": 0.0, "Vzz_axis": "along c", "isotope": "27Al", "quadrupole_coupling_size_MHz": 1.78, "highest_NQR_line_MHz": 0.533}, "Ge": {"Vzz_1e21_V_per_m2": -1.1, "asymmetry": 0.0, "isotope": "73Ge", "quadrupole_coupling_size_MHz": 5.2, "highest_NQR_line_MHz": 0.867}}}, "structure": {"cell": {"a": 3.968, "c": 6.791}, "sites": [["Pd", "1a", 0, 0, 0], ["Pd", "4i", 0, 0.5, 0.2769], ["Al", "1c", 0.5, 0.5, 0], ["Ge", "1b", 0, 0, 0.5]], "relaxed_in": "r²SCAN", "starting_structure": "a calculated one from the Alexandria database"}, "ground_state": {"method": "r²SCAN", "program": "our DFT code", "energy_above_hull_meV_per_atom": 17, "magnetic_order": "none"}, "notes_on_the_results": {"notes": ["By Löwdin's projections, Al's p orbital along the axis of Vzz holds 0.73 electrons, and the two across it 0.67 each on average. These counts move charge from anions to cations, so they compare only between sites with like neighbours, and to about 0.03 electron. In our tests an imbalance of under 0.2 electron followed the gradient poorly.", "The gradient at Pd1 and Pd2 is what is left of large parts that cancel. In our repeats of gradients over 0.3 × 10²¹ V/m² that passed our other checks, our DFT code's and VASP's sizes differed by over a quarter at 3 of 36 sites of Pd and 12 of 55 of Pt.", "At Pd1, Pd2 and Ge, a coarser mesh of k-points may change the gradient by up to a quarter, or by 0.04 × 10²¹ V/m² where it is small."]}, "run_times": {"this_property": ["Our DFT code, r²SCAN single point with electric field gradients (7 atoms, 3,600 k-points): 10 s on 16 vCPUs (AMD EPYC).", "Our DFT code, r²SCAN single point with electric field gradients (7 atoms, 1,728 k-points): 20 s on 4 vCPUs (AMD EPYC).", "Our DFT code, r²SCAN single point (7 atoms, 810 k-points): 14 s on 4 vCPUs (AMD EPYC).", "Together these used 4.9 vCPU-minutes."]}}